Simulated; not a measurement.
{"series": "Interstitials at the basal 30° Shockley partial (C core) in 4H-SiC", "what_changes": "the defect", "about": "These values are gathered from the members' own records, and the series may have further members that aren't given here. A pair of members is compared in the methods that have both. The methods disagree on it if two put it in opposite orders, each by more than any stated margin, and it's otherwise too close to tell if one is within that margin. Signs are counted likewise. A percentage is null where the mean size is within the margin. Agreement between methods doesn't show that they're right.", "quantities": [{"quantity": "the binding energy at the best place found, with the Fermi level at mid-gap unless a note says otherwise, in eV (positive for attraction)", "methods_and_checks": ["Plane-wave PAW DFT, on periodic arrays of dislocations 1 to 4 nm apart. r²SCAN relaxed the structures, and the other methods are single points. This kind of calculation missed its small check against measurements. In Si, r²SCAN binds neutral O 44% and neutral B 90% more strongly than measured, and neutral Au 53% more weakly, though measurements average over sites. A weaker check of sites, mostly against images of nitride alloys, passed with 9 of 10: in eight cases in GaN, AlN and diamond (four from one experiment) r²SCAN puts the solute on the observed side of the core, as its size alone would, and in GaN it picks the dislocation that gathers more Al, but not the one that gathers more Mg. Binding energies in other hosts, and the charge levels, are unchecked."], "members": [{"member": "H", "note": "Its charge is 0 at the core and +1 in the perfect crystal. Its record lists doubts.", "r²SCAN": 2.88, "HSE06": 2.51, "dielectric-dependent r²SCAN hybrid": 2.89}, {"member": "He", "r²SCAN": 1.29, "HSE06": 1.26, "dielectric-dependent r²SCAN hybrid": 1.29}, {"member": "Li", "note": "Its charge is +1 at the core and +1 in the perfect crystal.", "r²SCAN": 0.54, "HSE06": 0.5, "dielectric-dependent r²SCAN hybrid": 0.51}, {"member": "B", "note": "Its charge is +1 at the core and +1 in the perfect crystal.", "r²SCAN": 5.24, "HSE06": 5.13, "dielectric-dependent r²SCAN hybrid": 5.4}, {"member": "C", "note": "Its record lists doubts.", "r²SCAN": 4.77, "HSE06": 4.82, "dielectric-dependent r²SCAN hybrid": 4.8}, {"member": "N", "note": "Its record lists doubts.", "r²SCAN": 3.65, "HSE06": 3.3, "dielectric-dependent r²SCAN hybrid": 3.57}, {"member": "O", "note": "Its charge is +1 at the core and 0 in the perfect crystal. Its record lists doubts.", "r²SCAN": 3.36, "HSE06": 3.29, "dielectric-dependent r²SCAN hybrid": 3.45}, {"member": "F", "note": "Its charge is −1 at the core and −1 in the perfect crystal.", "r²SCAN": 3.63, "HSE06": 3.58, "dielectric-dependent r²SCAN hybrid": 3.62}, {"member": "Na", "note": "Its charge is +1 at the core and +1 in the perfect crystal.", "r²SCAN": 3.17, "HSE06": 3.17, "dielectric-dependent r²SCAN hybrid": 3.16}, {"member": "Al", "note": "Its charge is +1 at the core and +3 in the perfect crystal.", "r²SCAN": 4.74, "HSE06": 4.36, "dielectric-dependent r²SCAN hybrid": 4.7}, {"member": "Si", "note": "Its charge is 0 at the core and +2 in the perfect crystal. Its record lists doubts.", "r²SCAN": 6.22, "HSE06": 5.74, "dielectric-dependent r²SCAN hybrid": 6.33}, {"member": "Ni", "note": "Its record lists doubts.", "r²SCAN": 1.9, "HSE06": 1.71, "dielectric-dependent r²SCAN hybrid": 1.91}], "agreement": {"margin": 0.03, "all methods": {"on_each_member's_sign": {"agree": 12, "disagree": 0}, "on_each_pair's_order": {"agree": 63, "disagree": 0, "too_close_to_tell": 3}}, "HSE06 against r²SCAN": {"on_each_member's_sign": {"agree": 12, "disagree": 0}, "on_each_pair's_order": {"agree": 63, "disagree": 0, "too_close_to_tell": 3}, "mean_difference": -0.168, "mean_absolute_difference_as_percent_of_the_mean_size": 5.1, "mean_absolute_difference_in_changes_between_members_as_percent_of_their_mean_size": 10.6}, "dielectric-dependent r²SCAN hybrid against r²SCAN": {"on_each_member's_sign": {"agree": 12, "disagree": 0}, "on_each_pair's_order": {"agree": 64, "disagree": 0, "too_close_to_tell": 2}, "mean_difference": 0.02, "mean_absolute_difference_as_percent_of_the_mean_size": 1.4, "mean_absolute_difference_in_changes_between_members_as_percent_of_their_mean_size": 3.9}}}]}